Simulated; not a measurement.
{"material": "Im-3m Ta(110) on F-43m NiMnSb(110)", "family": "joints between two conductors", "design": {"substrate": "NiMnSb", "film": "Ta", "fit": 1}, "method": "One abrupt interface between two stoichiometric slabs in vacuum, at 0 K, with the film strained to the substrate. Indices are on the axes of each space group's standard setting. Each crystal was relaxed beforehand in r²SCAN+rVV10 in VASP. The learned potential PET-MAD ranked its faces and endings, and with D3 chose the arrangement, and but for magnetic metals and some other magnets set the film's thinning and inner displacements and each slab's far face, which DFT holds as they are. r²SCAN+rVV10 in our DFT code (PAW, 480 eV, dipole correction) relaxed up to 6 Å on each side of the interface, and the same atoms of each slab alone, for up to three pairs of endings. The values are those of the pair with the highest work of separation less the cost of its two cuts, which is the potential's less what the bare slabs gain in DFT.", "check_against_measurements": {"summary": "The works were compared with published values for 30 pairs. The 6 pairs of solid elements, whose values rest on estimated surface energies, were 0.27 J/m² off (root mean square), but the 24 of a metal on a carbide, nitride or boride, mostly measured as liquid drops and then raised by 28% (the median by which the solid metals' calculated surface energies exceed their liquids' measured surface tensions), were 1.3 J/m² too high on average, and their differences hardly beat predicting none (1.15 against 1.26 J/m²). The work functions of 41 faces, nearly all of elements, were 0.31 eV off, and 0.11 eV too low on average. Works between other compounds, and the distance, are unchecked. About a fifth of the library was added after this comparison: most of its magnets, ordered alloys and semimetals, every crystal of over 24 atoms, and those with Pr, Nd or a noble gas.", "properties": {"work of separation": {"bar": "missed, with an error in a change of 1.18 J/m², against a bar of 0.45 and 1.44 for predicting no change", "least_change_taken_as_resolved": "1.45 J/m²"}, "contact potential": {"bar": "missed, with an error in a change of 0.41 eV, against a bar of 0.30 and 0.82 for predicting no change", "least_change_taken_as_resolved": "0.45 eV"}}}, "warnings": ["r²SCAN often makes a magnetic metal's moments too large, as it may NiMnSb's.", "Nothing tests how far the two crystals would react in time, or whether this interface could be grown. Other faces, endings or oxygen contents can give very different values."], "substrate": {"formula": "NiMnSb", "space_group": "F-43m", "lattice_lengths_A": [5.867, 5.867, 5.867], "face": "(110)", "cells_in_the_ending": 1, "outer_planes_before_relaxing": "NiMnSb, NiMnSb at 2.1 Å", "on_the_relaxed_bare_face": "each element's outermost atom lies at a depth of 0.0 Å for Sb, 0.1 Å for Mn and 0.2 Å for Ni", "bare_work_function_eV": 4.54}, "film": {"formula": "Ta", "space_group": "Im-3m", "lattice_lengths_A": [3.294, 3.294, 3.294], "face": "(110)", "cells_in_the_ending": 1, "outer_planes_before_relaxing": "Ta, Ta at 2.3 Å", "note": "The lattice lengths are the unstrained crystal's, and the bare levels the strained film's.", "bare_work_function_eV": 4.85}, "fit": "6 cells of Ta(110) on 2 of NiMnSb(110), with [1-1-1] along [001], in 48.7 Å² and 66 atoms; the film is strained by +2.8% and +2.8% in the plane and −3.1% along its normal", "values": {"work_of_separation_J_per_m2": 3.53, "shortest_distance_across_A": 2.56, "contact_potential_eV": 0.31}, "standard_errors": {}, "definitions": {"work_of_separation_J_per_m2": "The energy to part the interface into two relaxed slabs, with the film still strained.", "shortest_distance_across_A": "The shortest distance between an atom of the substrate and one of the film.", "contact_potential_eV": "The film's work function less the substrate's, on the bare faces that join."}, "search": ["the learned potential PET-MAD, with D3's dispersion, relaxed 32 placings, and has a work of separation of 3.83 J/m² for this one", "NiMnSb ends, before relaxing and in one cell of its face, in NiMnSb, NiMnSb at 2.1 Å", "the potential has no spin, and was given Ti in place of Mn", "in the search, magnetic NiMnSb kept its bulk's structure throughout"], "other_endings": [], "bonding": "shortest distance across 2.56 Å (Ta–Ni, the film's atom first); contacts within 1.17 times their covalent radii and 0.7 Å of both atoms' shortest: Ta–Ni 12.3 per nm² at 2.56–3.12 Å, Ta–Mn 8.2 per nm² at 2.73–2.85 Å, Ta–Sb 10.3 per nm² at 2.84–3.46 Å", "magnetism": ["bulk NiMnSb is ferromagnetic, with 3.9 µB on Mn and 4.0 µB for each formula unit, which came lowest from 9 collinear starts in VASP's r²SCAN before it was relaxed, by 77 meV for each magnetic atom; longer and non-collinear orders weren't tried, and the real crystal's may differ", "in our DFT code's spheres, which differ from VASP's, its magnetic atoms nearest the interface have 3.7 to 3.8 µB on Mn, against 4.0 µB on Mn at the bare face; inside the slab they have 3.9 µB on Mn", "with spins started as in the bulk, the joined cell has 48.5 µB, and its parts 49.5"], "moments_of_the_structures_atoms_bohr_magnetons": [4.04, 0.12, -0.11, 3.88, 0.17, -0.05, 3.86, 0.21, -0.06, 3.86, 0.2, -0.05, 3.91, 0.24, -0.04, 3.66, 0.26, -0.03, 4.04, 0.12, -0.11, 3.88, 0.17, -0.05, 3.86, 0.21, -0.06, 3.88, 0.21, -0.05, 3.92, 0.21, -0.05, 3.75, 0.22, -0.04, -0.01, -0.0, -0.0, -0.01, -0.1, -0.0, 0.0, -0.01, 0.02, -0.14, -0.01, 0.0, 0.0, 0.01, -0.14, 0.0, 0.0, 0.0, -0.01, -0.01, -0.0, 0.0, -0.0, 0.01, 0.01, 0.0, 0.0, -0.01, -0.0, -0.08], "structure": {"cell_A": [[0.0, 5.867, 0.0], [-8.297, 0.0, 0.0], [0.0, 0.0, 35.84]], "symbols": "Mn Ni Sb Mn Ni Sb Mn Ni Sb Mn Ni Sb Mn Ni Sb Mn Ni Sb Mn Ni Sb Mn Ni Sb Mn Ni Sb Mn Ni Sb Mn Ni Sb Mn Ni Sb Ta Ta Ta Ta Ta Ta Ta Ta Ta Ta Ta Ta Ta Ta Ta Ta Ta Ta Ta Ta Ta Ta Ta Ta Ta Ta Ta Ta Ta Ta", "substrate_atoms": 36, "positions_from_the_learned_potential_A": [[-2.07, 2.93, 7.08], [-4.15, 1.47, 7.08], [-2.07, 0.0, 7.08], [-4.15, 5.87, 9.16], [-2.07, 4.4, 9.16], [-4.15, 2.93, 9.16], [-2.07, 2.93, 11.23], [-4.15, 1.47, 11.23], [-2.07, 5.87, 11.23], [-4.15, 5.87, 13.31], [-2.07, 4.4, 13.31], [-4.15, 2.93, 13.31], [-2.07, 2.93, 15.38], [-4.15, 1.47, 15.38], [-2.07, 5.87, 15.38], [-4.15, 0.0, 17.45], [-2.07, 4.4, 17.45], [-4.15, 2.93, 17.45], [-6.22, 2.93, 7.08], [0.0, 1.47, 7.08], [-6.22, 0.0, 7.08], [0.0, 5.87, 9.16], [-6.22, 4.4, 9.16], [0.0, 2.93, 9.16], [-6.22, 2.93, 11.23], [0.0, 1.47, 11.23], [-6.22, 5.87, 11.23], [0.0, 5.87, 13.31], [-6.22, 4.4, 13.31], [0.0, 2.93, 13.31], [-6.22, 2.93, 15.38], [0.0, 1.47, 15.38], [-6.22, 5.87, 15.38], [0.0, 0.0, 17.45], [-6.22, 4.4, 17.45], [0.0, 2.93, 17.45], [-2.68, 5.49, 28.76], [-4.06, 4.52, 26.63], [-2.68, 5.5, 24.33], [-4.06, 4.53, 22.04], [-2.62, 5.65, 19.85], [-5.45, 0.6, 28.76], [-6.83, 5.5, 26.63], [-5.45, 0.61, 24.33], [-6.82, 5.5, 22.05], [-5.55, 0.49, 19.77], [-8.21, 1.58, 28.76], [-1.3, 0.61, 26.63], [-8.21, 1.58, 24.33], [-1.32, 0.61, 22.1], [-8.26, 1.51, 19.91], [-2.68, 2.56, 28.76], [-4.06, 1.58, 26.63], [-2.68, 2.56, 24.33], [-4.06, 1.61, 22.0], [-2.63, 2.65, 19.76], [-5.45, 3.54, 28.76], [-6.83, 2.56, 26.63], [-5.45, 3.54, 24.33], [-6.84, 2.57, 22.08], [-5.49, 3.52, 19.88], [-8.21, 4.52, 28.76], [-1.3, 3.54, 26.63], [-8.21, 4.52, 24.33], [-1.31, 3.55, 22.05], [-8.22, 4.53, 19.81]], "relaxed_positions_A": [[-2.07, 2.93, 7.08], [-4.15, 1.47, 7.08], [-2.07, 0.0, 7.08], [-4.15, 5.87, 9.16], [-2.07, 4.4, 9.16], [-4.15, 2.93, 9.16], [-2.07, 2.93, 11.23], [-4.15, 1.47, 11.23], [-2.07, 5.87, 11.23], [-4.15, 5.86, 13.32], [-2.08, 4.4, 13.31], [-4.16, 2.93, 13.3], [-2.1, 2.92, 15.39], [-4.16, 1.43, 15.36], [-2.08, 5.83, 15.42], [-4.12, -0.11, 17.41], [-2.09, 4.34, 17.61], [-4.23, 2.83, 17.42], [-6.22, 2.93, 7.08], [0.0, 1.47, 7.08], [-6.22, 0.0, 7.08], [0.0, 5.87, 9.16], [-6.22, 4.4, 9.16], [0.0, 2.93, 9.16], [-6.22, 2.93, 11.23], [0.0, 1.47, 11.23], [-6.22, 5.87, 11.23], [-0.0, 5.87, 13.31], [-6.23, 4.4, 13.31], [-0.0, 2.93, 13.3], [-6.23, 2.96, 15.38], [-0.02, 1.47, 15.37], [-6.25, 5.86, 15.41], [-0.09, 0.1, 17.51], [-6.3, 4.54, 17.64], [-0.01, 2.91, 17.44], [-2.66, 5.5, 28.73], [-4.04, 4.53, 26.6], [-2.66, 5.51, 24.3], [-4.03, 4.55, 22.04], [-2.6, 5.61, 19.81], [-5.43, 0.62, 28.73], [-6.81, 5.51, 26.6], [-5.43, 0.62, 24.3], [-6.79, 5.51, 22.04], [-5.44, 0.57, 19.74], [-8.19, 1.59, 28.73], [-1.28, 0.62, 26.6], [-8.19, 1.6, 24.3], [-1.29, 0.61, 22.09], [-8.22, 1.52, 19.94], [-2.66, 2.57, 28.73], [-4.04, 1.6, 26.6], [-2.66, 2.57, 24.3], [-4.04, 1.61, 22.0], [-2.59, 2.65, 19.75], [-5.43, 3.55, 28.73], [-6.81, 2.57, 26.6], [-5.43, 3.55, 24.3], [-6.8, 2.57, 22.07], [-5.45, 3.59, 19.86], [-8.19, 4.53, 28.73], [-1.28, 3.55, 26.6], [-8.19, 4.53, 24.3], [-1.29, 3.55, 22.05], [-8.19, 4.53, 19.82]], "largest_force_eV_per_A": 0.049}, "run_times": ["structure search with the learned potential PET-MAD and D3 (66 atoms): 55 s on 16 vCPUs (AMD EPYC).", "r²SCAN+rVV10 relaxation of a slab in our DFT code, 3 runs (30 to 66 atoms): 86 to 538 s each on 16 vCPUs (AMD EPYC, Intel Xeon).", "r²SCAN+rVV10 single point of a slab in our DFT code, 3 runs (30 to 66 atoms): 44 to 507 s each on 16 vCPUs (AMD EPYC, Intel Xeon)."]}